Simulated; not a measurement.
{"formula": "BaZnAl", "space_group": "P-6m2", "property": "relaxed structure and formation energy", "method": {"name": "r²SCAN", "program": "dft", "known_error": "On alloys and other crystals with few anions or none in our tests, it missed measured formation enthalpies by 0.05 eV per atom and volumes by 1.5% on average. Its competing phases and elements may have used any of our builds. Put on one zero, their energies agreed within 0.13 meV per atom in nine of ten, but about one magnetic run in fifty ended in another state."}, "notes": ["The hull is built from a list of measured and predicted phases of these elements, in the same method. Most of those were relaxed by a learned potential and then loosely by DFT, which in a few left the potential's cell as it was.", "The states at the Fermi level are averaged over about 0.1 eV.", "The formation energy is relative to bcc Ba, hcp Zn and fcc Al."], "caution": "Some of these results are doubtful; see the notes after them.", "structure": {"cell": {"a": 4.452, "c": 5.237}, "sites": [["Ba", "1a", 0, 0, 0], ["Zn", "1d", "1/3", "2/3", 0.5], ["Al", "1f", "2/3", "1/3", 0.5]], "relaxed_in": "r²SCAN", "before_relaxation": {"source": "a calculated one from the Alexandria database", "space_group": "P-6m2", "cell": {"a": 4.477, "c": 5.241}, "sites": [["Ba", "1a", 0, 0, 0], ["Zn", "1d", "1/3", "2/3", 0.5], ["Al", "1f", "2/3", "1/3", 0.5]]}}, "values": {"formation_energy_eV_per_atom": -0.205, "energy_above_hull_meV_per_atom": 74, "cohesive_energy_eV_per_atom": 2.57, "band_gap_eV": 0.0, "states_at_fermi_level_per_eV_per_atom": 0.7, "unenhanced_sommerfeld_coefficient_mJ_per_K2_per_mol_of_atoms": 1.66, "density_g_per_cm3": 4.24, "volume_Å3_per_atom": 29.96, "magnetic_order": "ferromagnetic", "kind_of_order_is_decided_in_this_method": false, "net_moment_μB_per_formula_unit": 0.17, "dimensions_of_bonding": 3, "is_polar": false, "nearest_neighbours_Å": {"Zn–Al": 2.57, "Ba–Zn": 3.67}, "neighbours": {"Ba": "6 Zn at 3.67 Å, 6 Al at 3.67 Å and 6 Ba at 4.45 Å", "Zn": "3 Al at 2.57 Å and 6 Ba at 3.67 Å", "Al": "3 Zn at 2.57 Å and 6 Ba at 3.67 Å"}, "lowest_mixture_of_other_formulas": [{"formula": "Ba4Al5", "space_group": "P6_3/mmc", "share_of_atoms": 0.6, "formation_energy_eV_per_atom": -0.292, "structure_is_from": "the Materials Project"}, {"formula": "BaZn5", "space_group": "Cmcm", "share_of_atoms": 0.4, "formation_energy_eV_per_atom": -0.26, "structure_is_from": "the Materials Project"}], "energy_above_that_mixture_meV_per_atom": 74}, "notes_on_the_results": {"notes": ["DFT reaches this structure both by itself and after a learned potential has taken the relaxation's first steps. No distortion of lower symmetry was looked for, except any that an order of spins or orbitals brings, so the crystal may be unstable against one.", "Another structure of this formula, one from Alexandria in space group Cmcm, lies 44 meV per atom below the crystal. That structure has a formation energy of −0.248 eV per atom and 31.5 Å³ per atom, and is listed with 6 atoms in its primitive cell. On its own mesh of k-points, that structure's gap is zero in r²SCAN.", "The magnetic order is undecided, since no order with opposed spins was tried. DFT often gives a metal weak moments that the real one lacks, so this one's may not be real."]}, "run_times": {"relaxation_and_ground_state": ["The learned potential PET-MAD, first guess at the structure, which DFT may not use (3 atoms): 19 s on 4 vCPUs (Intel Xeon).", "r²SCAN single point, 5 runs (3 atoms): from 7 s (448 k-points, light settings) to 14 s (448 k-points, spin-polarised, light settings) on 4 vCPUs (Intel Xeon), summing to 55 s.", "r²SCAN relaxation, 4 runs (3 atoms, spin-polarised): from 21 s (567 k-points, 4 steps) to 58 s (8×8×8 k-mesh, 9 steps) on 4 vCPUs (Intel Xeon), summing to 2.5 min.", "r²SCAN relaxation, 2 runs (3 atoms, 2,925 k-points, 5 steps): 11 s and 29 s (spin-polarised) on 16 vCPUs (Intel Xeon).", "r²SCAN single point with band energies (3 atoms, 2,925 k-points, bands at 209 k-points, spin-polarised): 15 s on 16 vCPUs (Intel Xeon).", "Together these used 30 vCPU-minutes."]}}